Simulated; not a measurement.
{"formula": "Pd2HfIn", "space_group": "Fm-3m", "property": "relaxed structure and ground state", "method": {"name": "revPBE+D3", "program": "dft", "in_general": "The crystal is relaxed with density functional theory in a plane-wave PAW code, using revPBE+D3, with spin. That is revPBE, a GGA functional, with the D3(BJ) correction for dispersion forces. DFT starts from a learned potential's guess (PET-MAD or PET-OMat) where that lies near the starting structure, and from the starting structure too where the guess goes far. A few collinear magnetic orders are tried wherever a moment survives, and the relaxation keeps the starting symmetry unless such an order lowers it. All this is at 0 K, for perfectly ordered crystals, without zero-point energy, spin–orbit coupling or a Hubbard U."}, "structure": {"cell": {"a": 6.496}, "sites": [["Pd", "8c", 0.25, 0.25, 0.25], ["Hf", "4a", 0, 0, 0], ["In", "4b", 0.5, 0.5, 0.5]], "relaxed_in": "revPBE+D3", "starting_structure": "a calculated one from the Materials Cloud three-dimensional crystals database, as copied in the data set Massive Atomic Diversity", "before_relaxation": {"space_group": "Fm-3m", "cell": {"a": 6.502}, "sites": [["Pd", "8c", 0.25, 0.25, 0.25], ["Hf", "4a", 0, 0, 0], ["In", "4b", 0.5, 0.5, 0.5]]}}, "values": {"volume_Å3_per_atom": 17.13, "density_g_per_cm3": 12.27, "formation_energy_eV_per_atom": -0.696, "band_gap_eV": 0.0, "magnetic_order": "none"}, "notes_on_the_results": {"notes": ["Relaxed Pd₂HfIn: space group Fm-3m, 4 atoms in the primitive cell, 17.13 Å³ per atom, 12.27 g/cm³", "Neighbours: Pd has 4 In at 2.81 Å, 4 Hf at 2.81 Å and 6 Pd at 3.25 Å. Hf has 8 Pd at 2.81 Å and 6 In at 3.25 Å. In has 8 Pd at 2.81 Å and 6 Hf at 3.25 Å.", "Formation energy: −0.696 eV per atom, from fcc Pd (space group Fm-3m), hcp Hf (space group P6_3/mmc) and fcc In (space group Fm-3m, not its usual form).", "Magnetism: no moments. No lower state came from starting with parallel or opposed spins.", "Band gap (revPBE+D3): none, so it is a metal. The density of states at the Fermi level, averaged over about 0.1 eV, is 0.58 per eV per atom."]}, "run_times": {"this_calculation": ["revPBE+D3 single point, 7 runs: from 3 s (4 atoms, 8×8×8 k-mesh, light settings) to 7 s (8 atoms, 256 k-points, spin-polarised, light settings) on 4 vCPUs (AMD EPYC), summing to 33 s.", "revPBE+D3 relaxation, 2 runs (4 atoms): 6 s (8×8×8 k-mesh, 5 steps) and 7 s (15×15×15 k-mesh, 3 steps) on 4 vCPUs (AMD EPYC).", "revPBE+D3 single point with band energies (4 atoms, 9×9×9 k-mesh, bands at 108 k-points): 5 s on 4 vCPUs (AMD EPYC).", "s-dftd3, D3 dispersion energies at several volumes (4 atoms): 1 s on 4 vCPUs (Intel Xeon).", "Together these used 3.5 vCPU-minutes."]}}